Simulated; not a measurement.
{"formula": "C12H24B2F8GdNa5O21", "space_group": "R32", "property": "effective masses", "method": {"name": "r²SCAN+rVV10 without spin–orbit coupling or phonons, as the bare bands' conductivity masses, averaged over each edge's carriers at 300 K", "program": "The DFT code and BoltzTraP2 26.3.1"}, "notes": ["A carrier's mass is the harmonic mean over directions.", "The distance to the next band is the least at one k-point, among the states within 0.1 eV of the edge.", "A density-of-states mass is that of one band with both spins which would hold as many carriers.", "Spin–orbit coupling on its heavy atoms can change the masses markedly.", "The moments are held in their order, which a real crystal may have lost at 300 K. Another order, even of nearly the same energy, can halve or double a heavy mass.", "Values are capped at 50 mₑ. A heavier mass is only rough, and the interpolation's noise can make it far too light.", "Coordinates of k are in the reciprocal axes of the conventional cell.", "The remaining notes are on the crystal's structure and ground state.", "The gap in r²SCAN+rVV10 is typically 20 to 30% too narrow, by our tests.", "r²SCAN+rVV10 can choose the wrong magnetic order, or give one to a crystal that really has none."], "caution": "Some of these results are doubtful; see the notes after them.", "values": {"electron_mass_mₑ": "over 50", "electron_masses_by_direction_mₑ": {"in the ab plane": "over 50", "along c": "over 50"}, "electron_density_of_states_mass_mₑ": 15, "effective_density_of_conduction_states_at_300_K_per_cm3": 1.4e+21, "conduction_bottom_at": "zone-boundary point k = (0, 0.5, 1)", "distance_to_the_next_conduction_band_of_its_spin_eV": 0.08, "distance_to_the_conduction_bottom_of_the_other_spin_eV": 0.48, "hole_mass_mₑ": 32, "hole_masses_by_direction_mₑ": {"in the ab plane": 25, "along c": "over 50"}, "hole_density_of_states_mass_mₑ": 16, "effective_density_of_valence_states_at_300_K_per_cm3": 1.6e+21, "valence_top_at": "near k = (0.34, 0.33, 0)", "distance_to_the_next_valence_band_of_its_spin_eV": 0.0, "distance_to_the_valence_top_of_the_other_spin_eV": 0.0}, "structure": {"cell": {"a": 9.364, "c": 28.009}, "sites": [["Na", "6c", 0, 0, 0.3078], ["Na", "9d", 0.6936, 0, 0], ["Gd", "3b", 0, 0, 0.5], ["H", "18f", 0.0152, 0.4249, 0.4462], ["H", "18f", 0.0135, 0.1621, 0.1802], ["H", "18f", 0.0235, 0.402, 0.2981], ["H", "18f", 0.1108, 0.206, 0.6065], ["B", "6c", 0, 0, 0.0658], ["C", "18f", -0.0045, 0.5141, 0.1005], ["C", "18f", 0.0342, 0.2728, 0.1994], ["O", "9e", 0.2646, 0, 0.5], ["O", "18f", 0.0263, 0.8282, 0.4426], ["O", "18f", 0.0709, 0.2237, 0.6374], ["O", "18f", 0.0694, 0.8313, 0.2667], ["F", "6c", 0, 0, 0.1153], ["F", "18f", 0.0726, 0.163, 0.9514]], "relaxed_in": "r²SCAN+rVV10", "starting_structure": "a measured one from the Crystallography Open Database"}, "ground_state": {"method": "r²SCAN+rVV10", "program": "dft", "energy_above_hull_meV_per_atom": 116, "magnetic_order": "ferromagnetic", "kind_of_order_is_decided_in_this_method": false}, "notes_on_the_results": {"notes": ["The conduction band comes within 0.02 eV of its bottom at a point near k = (0.34, 0.33, 0) too.", "Electrons, whose edge lies at the zone-boundary point k = (0, 0.5, 1): 1700 mₑ in the ab plane and 2200 along c, with a harmonic mean of 1800. Their band comes within 0.02 eV of that edge at a point near k = (0.34, 0.33, 0), where the gap counts as direct. Their density-of-states mass, that of one band with both spins which would hold as many carriers as all their valleys do, is 14.8 mₑ. At the edge's own wavevector, the next band of its spin lies 0.09 eV higher. Among the states within 0.1 eV of the edge, that vertical distance falls to about 0.08 eV. The other spin's edge lies about 0.48 eV higher.", "Holes, whose edge lies at a point near k = (0.34, 0.33, 0): 25.2 mₑ in the ab plane and 71 along c, with a harmonic mean of 32.0. Their density-of-states mass, that of one band with both spins which would hold as many carriers as all their valleys do, is 16.0 mₑ. At the edge's own wavevector, the next band of its spin lies 0.10 eV lower. Among the states within 0.1 eV of the edge, that vertical distance falls to zero. The other spin's edge lies at about the same level.", "HSE06 puts the conduction bottom in the other spin, so the electrons' masses may differ from these.", "The conduction bottom may be gadolinium's empty 4f level, as it chiefly was in 13 of the 29 crystals with Gd and a gap over 4 eV whose edges we analysed. The electrons' masses then depend strongly on where that level falls, and in one repeat a second code's was nearly three times as heavy.", "The remaining notes are on the crystal's structure and ground state.", "Its volume ends 7% smaller than in the measured structure from which it began.", "The magnetic order is undecided, since the lowest states are too close to rank with confidence. The spins lie 9.4 Å or more apart and hardly couple, so they would be paramagnetic at all but the lowest temperatures."], "on_the_method": {"known_error": "We have no test on magnets or on bands as narrow as its electrons' and holes', whose masses depend strongly on the functional, and whose real carriers often hop as small polarons."}}, "run_times": {"this_property": ["r²SCAN+rVV10 single point with band energies, 7 runs (73 atoms, 4×4×4 k-mesh, spin-polarised): from 48 s (bands at 1 k-point) to 6.9 min (bands at 160 k-points) on 16 vCPUs (AMD EPYC), summing to 29 min.", "BoltzTraP2, band interpolation and Boltzmann transport (73 atoms, 27 bands, 16 irreducible k-points): 6 s on 4 vCPUs (Intel Xeon).", "Together these used 7.7 vCPU-hours."]}}